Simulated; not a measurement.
{"step": "CH3NCCH* → CH3N* + CHC*", "face": "RuAl(100)", "about": "Part of a network of reactions for the thermal atomic layer deposition of RuAl on itself. The slab was cut from the crystal at rev-vdW-DF2's lattice (a = 2.993 Å), and is 8.8 Å thick, with its lowest 57% of atoms held and Al outermost. In rev-vdW-DF2 it had the lowest surface energy of 8 endings of 5 low-index faces that aren't polar, each in its smallest cell, at chemical potentials midway between those of the film's equilibria with its two neighbouring solids. In rev-vdW-DF2's tests of this slab with Cl, CO and an adatom, a finer k-mesh than the energies' moved an energy of adsorption by up to 0.02 eV (0.9%), a wider cell (where the site was the same) by 0.02 eV (0.9%), and more held layers by 0.02 eV (1.2%), where the percentages are of those energies' mean size.", "method": "Plane-wave PAW DFT in our DFT code. rev-vdW-DF2 made the structures and vibrations, from starts that learned potentials proposed, and r²SCAN+rVV10, optB88-vdW and RPBE are single points on those structures. optB88-vdW is close kin to rev-vdW-DF2, so their agreement shows little, and RPBE has no dispersion, so it binds large fragments too weakly. A star marks what is adsorbed. Each fragment is alone in its cell on a clean face, where a film that grows is crowded and rough. Energies are electronic, with no zero-point energy unless they say so. The slab is Al48Ru36, with its lowest 48 atoms held, in a cell of 1.07 nm² by 25 Å, with a dipole correction. Its k-mesh is 2×2 shifted for structures and 3×3 for energies, which are extrapolated from a Gaussian smearing of 0.2 eV. Each energy had a search for lower electronic states. rev-vdW-DF2's also tested for a magnet, and the other methods have spin only where it found one. Wavenumbers are with the slab held still, so by the reduced mass the stretch of a bond to one of its atoms is too low, by up to about half where that atom is much the lighter. Reactants and products are each at their lowest found, and apart, from runs that aren't among those timed here. Atoms count as bonded within 1.22 times the sum of their covalent radii plus 0.1 Å, and hollows of different stacking aren't told apart.", "search": "The learned potential PET-MAD began 18 scans and 40 guesses with the bonds half made, and refined the lowest, which it also tried at 24 other places. Another learned potential climbed from 32 copies of the lowest tops. DFT tried 1 of the lowest paths, and a lower one may exist. Moves between sites and conformers are taken to be faster than the step. One calculator jumped between all these structures, which is the likely cause of any warning on its trajectory's energy.", "known_errors": ["Against 15 barriers of small molecules on Ru, Rh, Ir and NiAl, derived from measurements (three are those of functionals that match molecular beams, one of them RPBE), the mean absolute error was 0.41 eV (46% of the mean size) in rev-vdW-DF2, 0.50 (55%) in r²SCAN+rVV10, 0.35 (39%) in optB88-vdW and 0.16 (18%) in RPBE. On average rev-vdW-DF2 put the 7 from the gas 0.56 eV (77%) too low, the 5 splittings on the surface 0.29 eV (31%) too low and the 3 recombinations 0.28 eV (22%) too high. In rev-vdW-DF2, 29 differences between them of over 0.2 eV (0.87 on average) were 58% off, and 86% had the right sign. So rev-vdW-DF2 missed our pass mark (0.2 eV and 25%, with differences under 50% off and 85% right in sign). RPBE met it. Trends between faces are barely tested. No measured case had a halogen, a precursor or a large ligand, or was on Mo or a silicide.", "A random 162 steps were searched again on PET-MAD alone, about three times as hard and from another seed. In rev-vdW-DF2 its top was over 0.1 eV lower (about 14% of a typical barrier) in 24, and that much higher in 11. Only 10 of the lower ones were converged saddles that lead to the products, and those were at most 0.5 eV lower.", "As a test of the program alone, VASP made r²SCAN+rVV10 single points on the same structures for 1099 steps of smaller fragments without spin. Its barriers differed from our DFT code's by a mean 0.004 eV (0.6% of their mean size), and by at most 0.03."], "outcome": "The top is a saddle that was converged on DFT's forces, with a negative curvature along its mode. DFT relaxations from its two sides gave the structures before and after it. Those could stop at 0.05 eV/Å, so either may be a shelf and no true minimum.", "top_above_the_reactants_eV": {"rev-vdW-DF2": 1.19, "r²SCAN+rVV10": 1.24, "optB88-vdW": 1.16, "RPBE": 1.24, "range": "0.08 eV, 7% of their mean size (0.08 eV without RPBE)"}, "reaction_energy_eV": {"rev-vdW-DF2": 0.67, "r²SCAN+rVV10": 0.82, "optB88-vdW": 0.56, "RPBE": 0.67, "range": "0.26 eV, 38% of their mean size (0.26 eV without RPBE)", "signs": "agree"}, "rates": {"about": "By transition-state theory, at kT/h over the highest in free energy of the top and the two sides, with no tunnelling, diffusion or count of equivalent paths. Where two fragments meet, a constant is per site, and is to be multiplied by both coverages. The adsorbate's atoms vibrate harmonically on a rigid slab, with imaginary modes and those under 50 cm⁻¹ raised to that, which understates the entropy of what is loosely bound.", "°C": [200, 300, 400], "forward": {"rev-vdW-DF2_zero_point_change_to_the_top_eV": -0.1, "rev-vdW-DF2_prefactor_over_the_top_at_300_°C_per_s": "1.1e+13", "log10_rate_constant_per_s": {"rev-vdW-DF2": [1.3, 3.5, 5.0], "r²SCAN+rVV10": [0.8, 3.0, 4.6], "optB88-vdW": [1.7, 3.7, 5.2], "RPBE": [0.8, 3.0, 4.6], "range": [0.9, 0.7, 0.6], "range_without_RPBE": [0.9, 0.7, 0.6]}}, "backward": {"rev-vdW-DF2_zero_point_change_to_the_top_eV": -0.01, "rev-vdW-DF2_prefactor_over_the_top_at_300_°C_per_s": "3.5e+12", "log10_rate_constant_per_s": {"rev-vdW-DF2": [7.0, 8.0, 8.7], "r²SCAN+rVV10": [8.0, 8.8, 9.4], "optB88-vdW": [6.2, 7.4, 8.1], "RPBE": [6.5, 7.6, 8.3], "range": [1.8, 1.4, 1.3], "range_without_RPBE": [1.8, 1.4, 1.3]}}}, "in_rev-vdW-DF2": {"apart": {"CH3NCCH*": "C to 2 Al; C to 4 Al and 1 Ru; N to 2 Al", "CH3N*": "N to 2 Al", "CHC*": "C to 4 Al and 1 Ru; C to 1 Al"}, "along_the_path": {"before": {"eV_against_the_top_on_the_structures_mesh": -1.22, "parting_C3–N4_Å": 1.4, "bonded": "C to 2 Al; C to 4 Al and 1 Ru; N to 2 Al"}, "top": {"eV_against_the_top_on_the_structures_mesh": 0.0, "parting_C3–N4_Å": 2.17, "bonded": "C to 2 Al; C to 4 Al and 1 Ru; N to 2 Al"}, "after": {"eV_against_the_top_on_the_structures_mesh": -0.15, "parting_C3–N4_Å": 2.56, "bonded": "C to 2 Al; C to 4 Al and 1 Ru; N to 2 Al"}}, "at_the_top": {"bonds_to_the_slab_Å": {"C1–Al(s)": [2.22, 2.22], "C3–Ru(s)": [1.95], "C3–Al(s)": [2.17, 2.17, 2.37, 2.37], "N4–Al(s)": [1.93, 1.93]}, "own_bonds_Å": {"C1–H2": 1.09, "C1–C3": 1.34, "N4–C5": 1.45, "C5–H6": 1.11, "C5–H7": 1.11, "C5–H8": 1.11}, "bader_charge_e": -2.76, "bader_charges_e": {"C1": -0.74, "H2": 0.07, "C3": -0.85, "N4": -1.52, "C5": 0.33, "H6": -0.02, "H7": 0.0, "H8": -0.02}, "work_function_eV": {"clean": 3.36, "with_it": 3.35}, "d_band_centre_of_the_bonded_atoms_when_clean_eV": -1.24, "largest_move_of_a_slab_atom_Å": 0.19, "wavenumbers_cm-1": "130i 139 158 197 214 292 345 380 440 451 464 662 800 1047 1053 1102 1369 1421 1424 1428 2848 2886 2907 3068", "structure_Å": "C1 0.00 0.00 1.68; H2 0.06 -0.04 2.77; C3 0.78 -0.52 0.72; N4 2.51 -1.67 1.33; C5 2.95 -1.97 2.68; H6 2.97 -3.05 2.90; H7 2.25 -1.51 3.41; H8 3.95 -1.55 2.90; Al(s) 0.40 1.53 0.13; Al(s) -1.26 -0.96 0.13; Ru(s) 0.92 -0.61 -1.22; Al(s) 1.42 -2.72 0.14; Al(s) 3.06 -0.26 0.14"}}, "run_times": ["a search for a fragment's poses with the learned potential PET-MAD (92 atoms): 615 s on 16 vCPUs (Intel Xeon).", "a search for a step's saddles with the learned potential PET-MAD (92 atoms): 829 s on 16 vCPUs (AMD EPYC).", "rev-vdW-DF2 search for a saddle and its ends in our DFT code, with the learned potential PET-MAD choosing the steps (92 atoms): 354 s on 16 vCPUs (AMD EPYC).", "rev-vdW-DF2 relaxation of a slab in our DFT code (84 atoms): 28 s on 16 vCPUs (AMD EPYC).", "rev-vdW-DF2 single point on a slab in our DFT code, with a search for lower electronic states, 3 runs (84 to 92 atoms): 19 to 359 s each on 16 vCPUs (AMD EPYC, Intel Xeon).", "r²SCAN+rVV10 single point on a slab in our DFT code, with a search for lower electronic states, 2 runs (84 to 92 atoms): 89 to 106 s each on 16 vCPUs (AMD EPYC).", "optB88-vdW single point on a slab in our DFT code, with a search for lower electronic states, 2 runs (84 to 92 atoms): 42 to 70 s each on 16 vCPUs (AMD EPYC).", "RPBE single point on a slab in our DFT code, with a search for lower electronic states, 2 runs (84 to 92 atoms): 21 to 30 s each on 16 vCPUs (AMD EPYC).", "searches for saddles and their ends with a learned potential, and not DFT (92 atoms): 25 s on one shared H100.", "rev-vdW-DF2 force constants of an adsorbate by finite differences in our DFT code, 2 runs (92 atoms): 439 to 700 s each on 16 vCPUs (Intel Xeon)."]}